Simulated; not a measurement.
{"formula": "LiSn2F5", "space_group": "Cc", "property": "spin–orbit splittings at the band edges", "method": {"name": "r²SCAN with spin–orbit coupling", "program": "dft", "known_error": "In our tests on 11 semiconductors with no atom heavier than tellurium, r²SCAN's split-off energies were typically 5% under the measured ones (in Carrier and Wei, arXiv:cond-mat/0403409), while its gaps are usually too narrow, and its spin splittings have had only one test against measurement (Sakano et al., arXiv:1205.3005)."}, "notes": ["The bands, and so the gap, were made self-consistent with spin–orbit coupling, with no atom moved.", "Coordinates of k are in the reciprocal axes of the conventional cell.", "The remaining notes are on the crystal's structure and ground state.", "The gap of a halide in r²SCAN is typically 25 to 35% too narrow, by our tests."], "structure": {"cell": {"a": 13.153, "b": 5.299, "c": 8.333, "beta": 124.84}, "sites": [["Li", "4a", 0, 0.0082, 0], ["Sn", "4a", 0.1216, 0.4632, 0.4224], ["Sn", "4a", 0.3196, 0.0052, 0.3904], ["F", "4a", 0.0121, 0.1856, 0.2167], ["F", "4a", 0.0507, 0.34, 0.5946], ["F", "4a", 0.1752, 0.0508, 0.0885], ["F", "4a", 0.3338, 0.3638, 0.8275], ["F", "4a", 0.4447, 0.1614, 0.318]], "relaxed_in": "r²SCAN", "starting_structure": "a calculated one from the Alexandria database"}, "values": {"r²SCAN_gap_without_the_coupling_eV": 3.57, "r²SCAN_gap_with_the_coupling_eV": 3.53, "valence_top_at": "near k = (0, 0, 0.29)", "conduction_bottom_at": "near k = (1, 0.37, 0)", "valence_spin_splitting_meV": 5, "conduction_spin_splitting_meV": 37}, "ground_state": {"method": "r²SCAN", "program": "dft", "energy_above_hull_meV_per_atom": 59, "magnetic_order": "none"}, "notes_on_the_results": {"notes": ["Without the coupling, neither edge is a threefold level that lies clear of the other bands, so no split-off energy is given.", "Spins at the valence edge: the band's two branches lie 5.5 meV apart. The edge lies 0.191 Å⁻¹ from the zone-boundary point k = (0, 0, 0.5), where time reversal makes them meet, and 36 meV higher than the band there. That is more than the splitting, so the edge has been moved by something else, and no linear coefficient describes it.", "Spins at the conduction edge: the band's two branches lie 37 meV apart, with their spins roughly along [1 0 −3]. The edge is a valley away from the k-points at which time reversal makes them meet, so it has no linear coefficient.", "The remaining notes are on the crystal's structure and ground state.", "Another structure of this formula, one built by analogy with a form of NaSn₂F₅, in space group P4_2bc, lies 53 meV per atom below the crystal."]}, "run_times": {"this_property": ["r²SCAN+SOC single point with band energies (16 atoms, 45 k-points, with a search for the band edges over many further k-points): 99 s on 16 vCPUs (Intel Xeon)."]}}